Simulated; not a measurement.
{"formula": "FeGaGe", "space_group": "Fddd", "property": "relaxed structure and formation energy", "method": {"name": "r²SCAN", "program": "dft", "known_error": "On magnetic metals in our tests, it missed measured formation enthalpies by 0.08 eV per atom and volumes by 2% on average. Its competing phases and elements may have used one too. Put on one zero, their energies agreed within 0.13 meV per atom in nine of ten, but about one magnetic run in fifty ended in another state."}, "notes": ["A learned potential took the relaxation's first steps, and DFT finished it. No distortion of lower symmetry was looked for, except any that an order of spins or orbitals brings, so the crystal may be unstable against one.", "The hull is built from a list of measured and predicted phases of these elements, in the same method. Most of those were relaxed by a learned potential and then loosely by DFT, which in a few left the potential's cell as it was.", "In our tests the cohesive energies of 22 transition metals missed by 0.4 eV per atom on average, and a compound carries its elements' errors in proportion.", "The states at the Fermi level are averaged over about 0.1 eV.", "The formation energy is relative to ferromagnetic bcc Fe, α-Ga and diamond Ge.", "r²SCAN puts the magnetic metals Cr, Fe and Co too low in energy beside many of their compounds, so one that has been made can seem unstable, most of all where that element is among its competing phases. In our tests, the formation energies of CoSb, Co₂P, Zr₂Co, HfCo₂, FeGe, FeSi and Cr₃Si lay about 0.1 to 0.2 eV per atom above measured ones, but those of Pt's alloys with Cr or Fe (CrPt₃, FePt, FePt₃ and Fe₃Pt) lay about as far below.", "r²SCAN can give a metal moments that are too large, or that the real one lacks, and can choose the wrong order."], "structure": {"origin_choice": 2, "cell": {"a": 4.835, "b": 8.602, "c": 16.556}, "sites": [["Fe", "16g", 0.125, 0.125, 0.2522], ["Ga", "16f", 0.125, 0.287, 0.125], ["Ge", "16g", 0.125, 0.125, 0.5443]], "relaxed_in": "r²SCAN", "before_relaxation": {"source": "a calculated one from the Alexandria database", "space_group": "Fddd", "origin_choice": 2, "cell": {"a": 4.812, "b": 8.659, "c": 16.601}, "sites": [["Fe", "16g", 0.125, 0.125, 0.2521], ["Ga", "16f", 0.125, 0.2867, 0.125], ["Ge", "16g", 0.125, 0.125, 0.5449]]}}, "values": {"formation_energy_eV_per_atom": 0.017, "energy_above_hull_meV_per_atom": 94, "cohesive_energy_eV_per_atom": 3.78, "band_gap_eV": 0.0, "states_at_fermi_level_per_eV_per_atom": 0.39, "unenhanced_sommerfeld_coefficient_mJ_per_K2_per_mol_of_atoms": 0.92, "density_g_per_cm3": 7.65, "volume_Å3_per_atom": 14.35, "magnetic_order": "antiferromagnetic", "kind_of_order_is_decided_in_this_method": true, "net_moment_μB_per_formula_unit": 0.0, "dimensions_of_bonding": 3, "is_polar": false, "nearest_neighbours_Å": {"Fe–Fe": 2.47, "Fe–Ga": 2.48, "Fe–Ge": 2.54}, "neighbours": {"Fe": "2 Fe at 2.47 Å, 4 Ga (2 at 2.48 and 2 at 2.53 Å) and 4 Ge (2 at 2.54 and 2 at 2.56 Å)", "Ga": "4 Fe (2 at 2.48 and 2 at 2.53 Å), 3 Ga (1 at 2.79 and 2 at 2.85 Å) and 8 Ge (4 at 3.09, 2 at 3.15 and 2 at 3.20 Å)", "Ge": "4 Fe (2 at 2.54 and 2 at 2.56 Å), 3 Ge (1 at 2.67 and 2 at 2.87 Å) and 8 Ga (4 at 3.09, 2 at 3.15 and 2 at 3.20 Å)"}, "lowest_mixture_of_other_formulas": [{"formula": "Fe3Ga4", "space_group": "C2/m", "share_of_atoms": 0.518, "formation_energy_eV_per_atom": -0.113, "structure_is_from": "the Materials Project"}, {"formula": "Ge", "share_of_atoms": 0.333}, {"formula": "Fe3Ga", "space_group": "Pm-3m", "share_of_atoms": 0.148, "formation_energy_eV_per_atom": -0.126, "structure_is_from": "the Materials Project"}], "energy_above_that_mixture_meV_per_atom": 94}, "notes_on_the_results": {"notes": ["Another structure of this formula, one from the Materials Project in space group Fddd too but with its atoms arranged differently, lies 14 meV per atom above the crystal."]}, "run_times": {"relaxation_and_ground_state": ["The learned potential PET-OMat, first guess at the structure, which DFT may not use (12 atoms): 9 s on 4 vCPUs (Intel Xeon).", "r²SCAN single point, 2 runs (12 atoms): 17 s (75 k-points, spin-polarised) and 38 s (320 k-points, light settings) on 4 vCPUs.", "r²SCAN single point, 18 runs (spin-polarised): from 11 s (12 atoms, 320 k-points, light settings) to 53 s (24 atoms, 192 k-points, light settings) on 16 vCPUs (AMD EPYC), summing to 6.3 min.", "r²SCAN relaxation, 4 runs (12 atoms, spin-polarised): from 26 s (320 k-points, 5 steps) to 55 s (320 k-points, 7 steps) on 16 vCPUs (AMD EPYC), summing to 2.3 min.", "r²SCAN single point (12 atoms, 320 k-points, spin-polarised, light settings): 5.2 min on 16 vCPUs (AMD EPYC).", "r²SCAN single point with band energies (12 atoms, 480 k-points, bands at 398 k-points, spin-polarised): 62 s on 16 vCPUs (AMD EPYC).", "Together these used 4.0 vCPU-hours."]}}